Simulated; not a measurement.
{"formula": "La2MgAg3Ga4", "space_group": "P-4m2", "property": "electric field gradients and quadrupole couplings", "method": {"name": "r²SCAN", "program": "dft", "known_error": "In our tests on 74 crystals, 83 quadrupole couplings of various elements lay typically 10% from the measured ones, and within 25% four times in five, though small ones can be far off."}, "notes": ["The gradients are for atoms at rest. Vzz is the tensor's principal value of largest size. A coupling is the size of eQVzz/h, for the isotope's tabulated quadrupole moment Q (Stone, IAEA, INDC(NDS)-0833, 2021). A site's number counts its element's sites in the structure's order."], "caution": "Some of these results are doubtful; see the notes after them.", "structure": {"cell": {"a": 4.41, "c": 11.064}, "sites": [["La", "2g", 0, 0.5, 0.2564], ["Mg", "1a", 0, 0, 0], ["Ag", "1b", 0.5, 0.5, 0], ["Ag", "2g", 0, 0.5, 0.6276], ["Ga", "1c", 0.5, 0.5, 0.5], ["Ga", "1d", 0, 0, 0.5], ["Ga", "2g", 0, 0.5, 0.8575]], "relaxed_in": "r²SCAN", "starting_structure": "a calculated one from the Alexandria database"}, "values": {"sites": {"La": {"Vzz_1e21_V_per_m2": 7.06, "asymmetry": 0.13, "isotope": "139La", "quadrupole_coupling_size_MHz": 35.2, "highest_NQR_line_MHz": 7.53}, "Mg": {"Vzz_1e21_V_per_m2": -0.74, "asymmetry": 0.0, "isotope": "25Mg", "quadrupole_coupling_size_MHz": 3.56, "highest_NQR_line_MHz": 1.07}, "Ag1": {"Vzz_1e21_V_per_m2": -2.24, "asymmetry": 0.0}, "Ag2": {"Vzz_1e21_V_per_m2": null}, "Ga1": {"Vzz_1e21_V_per_m2": -5.11, "asymmetry": 0.0, "Vzz_axis": "along c", "isotope": "69Ga", "quadrupole_coupling_size_MHz": 21.1, "highest_NQR_line_MHz": 10.6}, "Ga2": {"Vzz_1e21_V_per_m2": -5.4, "asymmetry": 0.0, "Vzz_axis": "along c", "isotope": "69Ga", "quadrupole_coupling_size_MHz": 22.3, "highest_NQR_line_MHz": 11.2}, "Ga3": {"Vzz_1e21_V_per_m2": -2.27, "asymmetry": 0.42, "Vzz_axis": "at right angles to c", "isotope": "69Ga", "quadrupole_coupling_size_MHz": 9.39, "highest_NQR_line_MHz": 4.84}}}, "ground_state": {"method": "r²SCAN", "program": "dft", "energy_above_hull_meV_per_atom": 104, "magnetic_order": "none"}, "notes_on_the_results": {"notes": ["In 10²¹ V/m², Vzz comes out as +0.37 (asymmetry 0.93) at Ag2. That isn't given as a value, since it changes much with the k-points.", "By Löwdin's projections, Ga1's p orbital along the axis of Vzz holds 0.93 electrons, and the two across it 0.74 each on average; Ga2's p orbital along the axis of Vzz holds 0.92 electrons, and the two across it 0.74 each on average; Ga3's p orbital along the axis of Vzz holds 1.02 electrons, and the two across it 0.93 each on average. These counts move charge from anions to cations, so they compare only between sites with like neighbours, and to about 0.03 electron. In our tests an imbalance of under 0.2 electron followed the gradient poorly.", "At La, Mg and Ag1, a coarser mesh of k-points may change the gradient by up to a quarter, or by 0.04 × 10²¹ V/m² where it is small.", "Where the asymmetry is near 1, Vzz's sign and axis say little."]}, "run_times": {"this_property": ["r²SCAN single point with electric field gradients (10 atoms, 1,960 k-points): 37 s on 16 vCPUs (AMD EPYC).", "r²SCAN single point with electric field gradients (10 atoms, 800 k-points): 56 s on 4 vCPUs (AMD EPYC).", "r²SCAN single point (10 atoms, 384 k-points): 37 s on 4 vCPUs (AMD EPYC).", "Together these used 16 vCPU-minutes."]}}